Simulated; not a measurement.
{"formula": "Hf5ZrCo6", "space_group": "Immm", "property": "plasma frequency and Fermi velocity", "method": {"name": "r²SCAN", "program": "The DFT code and BoltzTraP2 26.3.1", "known_error": "In our tests on 28 metals, its plasma frequencies missed the measured ones by 13% in the median and were mostly too high, most of all in the magnets Fe and FeSn, at 1.7 and 2.6 times the measured."}, "notes": ["BoltzTraP2 interpolated the bands from 9786 irreducible k-points. The sums over the Fermi surface are at 300 K, without spin–orbit coupling. The plasma frequency is Drude's, unscreened. All electrons are taken to have one mean free path λ, which isn't calculated. Correlations that make electrons heavier are left out.", "These are the figures of the magnetic order that is given, and can change much with that order.", "The remaining notes are on the crystal's structure and ground state.", "r²SCAN puts the magnetic metals Cr, Fe and Co too low in energy beside many of their compounds, so one that has been made can seem unstable, most of all where that element is among its competing phases.", "r²SCAN can give a metal moments that are too large, or that the real one lacks, and can choose the wrong order."], "structure": {"cell": {"a": 4.492, "b": 6.354, "c": 13.479}, "sites": [["Hf", "2a", 0, 0, 0], ["Hf", "4i", 0, 0, 0.3326], ["Hf", "4j", 0.5, 0, 0.1665], ["Zr", "2d", 0.5, 0, 0.5], ["Co", "4h", 0, 0.2522, 0.5], ["Co", "8l", 0, 0.249, 0.1675]], "relaxed_in": "r²SCAN", "starting_structure": "a calculated one from the Alexandria database"}, "values": {"plasma_frequency_eV": 4.24, "rms_fermi_velocity_1e5_m_per_s": 5.24, "resistivity_times_mean_free_path_1e-16_ohm_m2": 15.2, "lowest_plasma_frequency_eV": 4.21, "highest_plasma_frequency_eV": 4.28, "resistivity_times_mean_free_path_along_best_axis_1e-16_ohm_m2": 14.7, "resistivity_times_mean_free_path_along_worst_axis_1e-16_ohm_m2": 15.5, "spin_polarisation_of_current_percent": 53}, "ground_state": {"method": "r²SCAN", "program": "dft", "energy_above_hull_meV_per_atom": 2, "magnetic_order": "ferromagnetic"}, "notes_on_the_results": {"notes": ["The plasma frequency is 4.28 eV along a, 4.24 along b and 4.21 along c, with a root mean square of 4.24.", "The resistivity times λ is 14.7 × 10⁻¹⁶ Ω m² along a, 15.3 along b and 15.5 along c, with a harmonic mean of 15.2.", "The mean plasma frequency is 3.71 eV for the majority spin and 2.05 eV for the minority spin, which add in squares. In these sums the two spins have 0.32 and 0.08 states per eV and atom, with root-mean-square velocities of 5.11 and 5.78 × 10⁵ m/s. With one relaxation time, the current's spin polarisation is 53%, in favour of the majority spin."]}, "run_times": {"this_property": ["r²SCAN single point with band energies, 42 runs (12 atoms, 480 k-points, spin-polarised): from 33 s (bands at 77 k-points) to 2.1 min (bands at 445 k-points) on 16 vCPUs, summing to 48 min.", "BoltzTraP2, band interpolation and Boltzmann transport, 4 runs (12 atoms, 16 bands): from 8 s (192 irreducible k-points) to 17 s (1,178 irreducible k-points) on 4 vCPUs (AMD EPYC), summing to 45 s.", "BoltzTraP2, band interpolation and Boltzmann transport, 2 runs (12 atoms, 16 bands): 33 s (3,306 irreducible k-points) and 5.5 min (9,786 irreducible k-points) on 32 vCPUs (AMD EPYC).", "Together these used 16 vCPU-hours."]}}